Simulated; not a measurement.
{"formula": "La3Sb2O", "space_group": "Pnma", "property": "electric field gradients and quadrupole couplings", "method": {"name": "r²SCAN+rVV10", "program": "dft", "known_error": "In our tests on 74 crystals, none a known magnet or with a U, 83 quadrupole couplings lay typically 10% from the measured ones, but small ones can be far off, and in four salts with nearly degenerate d orbitals Fe's Mössbauer splittings were mostly 1.6 to 3 times too large."}, "notes": ["The gradients are for atoms at rest. Vzz is the tensor's principal value of largest size. A coupling is the size of eQVzz/h, for the isotope's tabulated quadrupole moment Q (Stone, IAEA, INDC(NDS)-0833, 2021). A site's number counts its element's sites in the structure's order.", "Spin–orbit coupling is left out, which can move the gradients at and beside Sb. In our tests it moved some heavy elements' by next to nothing, and Bi's in Bi₂Se₃ by over half.", "At La1, La2, La3 and O, a coarser mesh of k-points may change the gradient by up to a quarter, or by 0.04 × 10²¹ V/m² where it is small.", "The gradients are those of the magnetic state, whose order, uneven filling of the orbitals or slight distortion can give a site a gradient or an asymmetry that the structure's symmetry forbids. Where it makes a site's atoms differ, the largest is given. An NQR line leaves out the hyperfine field of that order, which would split it."], "caution": "The crystal's structure or ground state is in some doubt; see the notes after the results.", "values": {"sites": {"La1": {"Vzz_1e21_V_per_m2": -13.2, "asymmetry": 0.08, "isotope": "139La", "quadrupole_coupling_size_MHz": 66.0, "highest_NQR_line_MHz": 14.1}, "La2": {"Vzz_1e21_V_per_m2": -5.16, "asymmetry": 0.23, "isotope": "139La", "quadrupole_coupling_size_MHz": 25.7, "highest_NQR_line_MHz": 5.48}, "La3": {"Vzz_1e21_V_per_m2": -6.96, "asymmetry": 0.06, "isotope": "139La", "quadrupole_coupling_size_MHz": 34.7, "highest_NQR_line_MHz": 7.43}, "Sb1": {"Vzz_1e21_V_per_m2": 4.58, "asymmetry": 0.3, "Vzz_axis": "at 85° to its shortest bond (to La)", "isotope": "121Sb", "quadrupole_coupling_size_MHz": 60.1, "highest_NQR_line_MHz": 17.7}, "Sb2": {"Vzz_1e21_V_per_m2": 2.57, "asymmetry": 0.76, "Vzz_axis": "at 59° to its shortest bond (to La)", "isotope": "121Sb", "quadrupole_coupling_size_MHz": 33.8, "highest_NQR_line_MHz": 9.3}, "O": {"Vzz_1e21_V_per_m2": 0.62, "asymmetry": 0.6, "isotope": "17O", "quadrupole_coupling_size_MHz": 0.387, "highest_NQR_line_MHz": 0.109}}}, "structure": {"cell": {"a": 8.995, "b": 4.463, "c": 17.659}, "sites": [["La", "4c", 0.0168, 0.25, 0.1065], ["La", "4c", 0.144, 0.25, 0.5726], ["La", "4c", 0.3307, 0.25, 0.7689], ["Sb", "4c", 0.2425, 0.25, 0.9543], ["Sb", "4c", 0.4092, 0.25, 0.212], ["O", "4c", 0.3706, 0.25, 0.6363]], "relaxed_in": "r²SCAN+rVV10", "starting_structure": "a calculated one from the Alexandria database"}, "ground_state": {"method": "r²SCAN+rVV10", "program": "dft", "energy_above_hull_meV_per_atom": 39, "magnetic_order": "ferromagnetic", "kind_of_order_is_decided_in_this_method": false}, "notes_on_the_results": {"notes": ["By Löwdin's projections, Sb1's p orbital along the axis of Vzz holds 1.33 electrons, and the two across it 1.33 each on average; Sb2's p orbital along the axis of Vzz holds 1.29 electrons, and the two across it 1.31 each on average. These counts move charge from anions to cations, so they compare only between sites with like neighbours, and to about 0.03 electron. In our tests an imbalance of under 0.2 electron followed the gradient poorly.", "The remaining notes are on the crystal's structure and ground state.", "The magnetic order is undecided, since a rougher run with opposed spins, which are slight within the atomic spheres, ended near or below parallel spins and wasn't followed up. DFT often gives a metal weak moments that the real one lacks, so this one's may not be real."]}, "run_times": {"this_property": ["r²SCAN+rVV10 single point with electric field gradients, 2 runs (24 atoms, spin-polarised): 2.7 min (128 k-points) and 15 min (288 k-points) on 16 vCPUs (Intel Xeon).", "r²SCAN+rVV10 single point (24 atoms, 128 k-points, spin-polarised): 4.9 min on 16 vCPUs (Intel Xeon).", "Together these used 6.2 vCPU-hours."]}}